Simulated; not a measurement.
{"formula": "FeCo3Ge", "space_group": "Cmcm", "property": "electric field gradients and quadrupole couplings", "method": {"name": "r²SCAN", "program": "dft", "known_error": "In our tests on 74 crystals, none a known magnet or with a U, 83 quadrupole couplings lay typically 10% from the measured ones, but small ones can be far off, and in four salts with nearly degenerate d orbitals Fe's Mössbauer splittings were mostly 1.6 to 3 times too large."}, "notes": ["The gradients are for atoms at rest. Vzz is the tensor's principal value of largest size. A coupling is the size of eQVzz/h, for the isotope's tabulated quadrupole moment Q (Stone, IAEA, INDC(NDS)-0833, 2021). A site's number counts its element's sites in the structure's order.", "The gradients are those of the magnetic state, whose order, uneven filling of the orbitals or slight distortion can give a site a gradient or an asymmetry that the structure's symmetry forbids. Where it makes a site's atoms differ, the largest is given. An NQR line leaves out the hyperfine field of that order, which would split it.", "The remaining notes are on the crystal's structure and ground state.", "r²SCAN puts the magnetic metals Cr, Fe and Co too low in energy beside many of their compounds, so one that has been made can seem unstable, most of all where that element is among its competing phases.", "r²SCAN can give a metal moments that are too large, or that the real one lacks, and can choose the wrong order."], "caution": "Some of these results are doubtful; see the notes after them.", "structure": {"cell": {"a": 4.002, "b": 14.262, "c": 4.012}, "sites": [["Fe", "4c", 0, 0.1481, 0.25], ["Co", "4c", 0, 0.55, 0.25], ["Co", "4c", 0, 0.7499, 0.25], ["Co", "4c", 0, 0.9496, 0.25], ["Ge", "4c", 0, 0.3491, 0.25]], "relaxed_in": "r²SCAN", "starting_structure": "a calculated one from the Alexandria database"}, "values": {"sites": {"Fe": {"Vzz_1e21_V_per_m2": -1.56, "asymmetry": 0.12}, "Co1": {"Vzz_1e21_V_per_m2": 2.35, "asymmetry": 0.49, "Vzz_axis": "along b", "isotope": "59Co", "quadrupole_coupling_size_MHz": 23.9, "highest_NQR_line_MHz": 4.99}, "Co2": {"Vzz_1e21_V_per_m2": 0.47, "asymmetry": 0.11, "Vzz_axis": "along b", "isotope": "59Co", "quadrupole_coupling_size_MHz": 4.75, "highest_NQR_line_MHz": 1.02}, "Co3": {"Vzz_1e21_V_per_m2": -0.98, "asymmetry": 0.54, "Vzz_axis": "along c", "isotope": "59Co", "quadrupole_coupling_size_MHz": 9.91, "highest_NQR_line_MHz": 2.06}, "Ge": {"Vzz_1e21_V_per_m2": 0.66, "asymmetry": 0.67, "isotope": "73Ge", "quadrupole_coupling_size_MHz": 3.15, "highest_NQR_line_MHz": 0.505}}}, "ground_state": {"method": "r²SCAN", "program": "dft", "energy_above_hull_meV_per_atom": 37, "magnetic_order": "ferromagnetic"}, "notes_on_the_results": {"notes": ["At Co2, a coarser mesh of k-points changes the gradient by 5%.", "By Löwdin's projections, Co1's d orbitals hold 7.81 electrons, and dxy + dx²−y² − (dxz + dyz)/2 − dz² is +0.04, with z along the axis of Vzz; Co2's d orbitals hold 7.95 electrons, and dxy + dx²−y² − (dxz + dyz)/2 − dz² is +0.01, with z along the axis of Vzz; Co3's d orbitals hold 7.82 electrons, and dxy + dx²−y² − (dxz + dyz)/2 − dz² is +0.01, with z along the axis of Vzz. These counts move charge from anions to cations, so they compare only between sites with like neighbours, and to about 0.03 electron. A positive imbalance makes Vzz more positive, but uneven p orbitals, which aren't counted, often outweigh it.", "At Fe and Ge, a coarser mesh of k-points may change the gradient by up to a quarter, or by 0.04 × 10²¹ V/m² where it is small."]}, "run_times": {"this_property": ["r²SCAN single point with electric field gradients, 2 runs (10 atoms, spin-polarised): 95 s (1,728 k-points) and 2.1 min (3,200 k-points) on 16 vCPUs (AMD EPYC).", "r²SCAN single point (10 atoms, 768 k-points, spin-polarised): 65 s on 16 vCPUs (AMD EPYC).", "Together these used 77 vCPU-minutes."]}}